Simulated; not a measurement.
{"formula": "TlCrGeS3", "space_group": "P2_1/m", "property": "magnetic ground state among collinear orders", "method": {"name": "r²SCAN", "program": "dft", "known_error": "On insulators without a U in our tests, it told rightly whether a magnet has a net moment or is an antiferromagnet in 124 of 135, missed measured ordered moments by 0.4 μB on average, and gave an order to 9 of 22 that really have none. Its competing phases and elements may have used any of our builds. Put on one zero, their energies agreed within 0.13 meV per atom in nine of ten, but about one magnetic run in fifty ended in another state."}, "notes": ["The moments are spins alone, and a site's is that within a sphere whose radius is about 0.4 of its atom's shortest bond.", "A label such as S1 counts that element's sites, in the structure's order.", "The values with spin–orbit coupling rest on a further run, with no atom moved and the spins started along c. All the others leave it out.", "With spin–orbit coupling a gap in r²SCAN is usually too narrow, so it needn't be nearer the real one than the gap without."], "caution": "Some of these results are doubtful; see the notes after them.", "values": {"magnetic_order": "ferromagnetic", "kind_of_order_is_decided_in_this_method": true, "net_moment_μB_per_formula_unit": 3.0, "magnetisation_T": 0.26, "site_moments_μB": {"Cr": 2.77, "S1": -0.04, "S2": -0.08}, "with_spin_orbit": {"sizes_of_spin_moments_μB": {"Cr": 2.77}, "net_spin_moment_μB_per_formula_unit": 3.0}, "without_it_on_the_same_k_points": {"sizes_of_spin_moments_μB": {"Cr": 2.77}, "net_spin_moment_μB_per_formula_unit": 3.0}, "list_of_orders": [{"order": "parallel spins", "energy_meV_per_magnetic_atom": 0}, {"order": "spins opposed in none of the Cr–Cr pairs at 3.53 Å, none at 7.72 Å and all at 7.80 Å", "energy_meV_per_magnetic_atom": 1.3}, {"order": "spins opposed in none of the Cr–Cr pairs at 3.53 Å, all at 7.72 Å and all at 7.80 Å", "energy_meV_per_magnetic_atom": 3.8}, {"order": "spins opposed in none of the Cr–Cr pairs at 3.53 Å, all at 7.72 Å and none at 7.80 Å", "energy_meV_per_magnetic_atom": 4.1}, {"order": "spins opposed in all of the Cr–Cr pairs at 3.53 Å, none at 7.72 Å and all at 7.80 Å", "energy_meV_per_magnetic_atom": 17.1}]}, "structure": {"cell": {"a": 8.031, "b": 3.601, "c": 10.035, "beta": 109.81}, "sites": [["Tl", "2e", 0.2247, 0.25, 0.2531], ["Cr", "2e", 0.627, 0.25, 0.1518], ["Ge", "2e", 0.1444, 0.25, 0.5586], ["S", "2e", 0.1523, 0.25, 0.7918], ["S", "2e", 0.5902, 0.25, 0.9059], ["S", "2e", 0.6436, 0.25, 0.4012]], "relaxed_in": "r²SCAN", "starting_structure": "a calculated one from the Open Quantum Materials Database"}, "ground_state": {"method": "r²SCAN", "program": "dft", "energy_above_hull_meV_per_atom": 29}, "notes_on_the_results": {"notes": ["By their coarse meshes of k-points, the list's energies can be several meV off.", "This is the lowest state found from 11 collinear starts. The list's distances and energies, per Cr, are from rougher runs with fewer k-points, on the structure relaxed from parallel spins. With the full k-points, and relaxed only where that promised a gain, the best other state lies 1.5 meV per Cr higher. The list leaves out further states, from +12.2 up.", "Without a U, the gap in r²SCAN of a compound with moments on an open d shell can be several times too narrow."]}}